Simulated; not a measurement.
{"formula": "Tl6UO6", "space_group": "R-3", "property": "spin–orbit splittings at the band edges", "method": {"name": "r²SCAN with spin–orbit coupling", "program": "dft", "known_error": "In our tests on 11 semiconductors with no atom heavier than tellurium, r²SCAN's split-off energies were typically 5% under the measured ones (in Carrier and Wei, arXiv:cond-mat/0403409), while its gaps are usually too narrow, and its spin splittings have had only one test against measurement (Sakano et al., arXiv:1205.3005)."}, "notes": ["The bands, and so the gap, were made self-consistent with spin–orbit coupling, with no atom moved.", "The crystal has an inversion, which with time reversal keeps every level twofold, so no band's spins are split.", "Coordinates of k are in the reciprocal axes of the conventional cell.", "The remaining notes are on the crystal's structure and ground state.", "Where empty 5f levels set the gap, that in r²SCAN can be far narrower than a hybrid functional's, and we haven't tested it against measurement.", "With spin–orbit coupling a gap in r²SCAN is usually too narrow, so it needn't be nearer the real one than the gap without."], "structure": {"cell": {"a": 9.838, "c": 9.623}, "sites": [["Tl", "18f", 0.0578, 0.2387, 0.6699], ["U", "3a", 0, 0, 0], ["O", "18f", 0.0066, 0.1788, 0.1235]], "relaxed_in": "r²SCAN", "starting_structure": "a guess, made by putting other elements into another crystal's structure, and relaxing or resizing it with learned potentials"}, "values": {"r²SCAN_gap_without_the_coupling_eV": 2.04, "r²SCAN_gap_with_the_coupling_eV": 1.85, "valence_top_at": "near k = (0.21, 0.19, 0.02)", "conduction_bottom_at": "zone-boundary point k = (0.5, 0, 0.5)", "valence_spin_splitting_meV": 0, "valence_spin_splitting_coefficient_α_eV_Å": 0, "conduction_spin_splitting_meV": 0, "conduction_spin_splitting_coefficient_α_eV_Å": 0}, "ground_state": {"method": "r²SCAN", "program": "dft", "energy_above_hull_meV_per_atom": 0, "magnetic_order": "none"}, "notes_on_the_results": {"notes": ["Without the coupling, neither edge is a threefold level that lies clear of the other bands, so no split-off energy is given."]}, "run_times": {"this_property": ["r²SCAN+SOC single point with band energies (13 atoms, 54 k-points, with a search for the band edges over many further k-points): 27 s on 16 vCPUs (Intel Xeon)."]}}